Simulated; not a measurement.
{"formula": "MgSeO3", "space_group": "Pnma", "property": "point defect", "of": {"defect": "Al on Mg's site"}, "method": {"name": "r²SCAN supercell at one k-point, searched from several starting structures in PBEsol, corrected for its size, and set against HSE06's band edges", "program": "VASP 6.6.1, with our DFT code for the band edges and the permittivity, and pydefect 0.10.1 for the correction"}, "notes": ["Charges from +1 to −1 were calculated, in a supercell of 80 atoms whose images lie 10.0 Å apart. There, at one mean-value k-point, away from Γ, VASP relaxed twelve defect structures with PBEsol, and then, with r²SCAN, the best at each charge that the defect held. A relaxation stops, often at its first step in the second functional, once it is predicted to gain under 4 meV more in the first or 8 meV in the second, and that gain is counted. One that runs out of steps may have up to 50 meV left. The size correction (after Kumagai and Oba) uses a static permittivity of 7.2 to 10.6 by axis.", "The remaining notes are on the crystal's structure and ground state.", "A real form can lie above another if it is made at high pressure or temperature. DFT can also misrank two forms, as r²SCAN puts rutile above anatase, and hcp Co above bcc.", "The gap in r²SCAN is typically 20 to 30% too narrow, by our tests."], "caution": "Some of these results are doubtful; see the notes after them.", "structure": {"cell": {"a": 5.933, "b": 7.663, "c": 5.004}, "sites": [["Mg", "4a", 0, 0, 0], ["Se", "4c", 0.0224, 0.25, 0.4819], ["O", "4c", 0.0691, 0.25, 0.8208], ["O", "8d", 0.1825, 0.0787, 0.3619]], "relaxed_in": "r²SCAN", "starting_structure": "a calculated one from the Materials Project"}, "values": {"host_band_gap_eV": 5.61, "stable_charges": [1], "further_charges_may_be_stable": true, "transition_levels": [], "formation_energy_with_fermi_level_at_valence_band_top_eV": {"+1": -0.68}, "formation_energy_with_fermi_level_in_mid_gap_eV": 2.13, "growth_for_these_energies": {"favours_the_defect": "most", "chemical_potentials_from_elements_at_0_K_eV": {"Al": -6.37, "Mg": -4.94}, "in_equilibrium_with": ["elemental Se", "solid MgAl₂O₄ from the Materials Project", "solid MgSe₂O₅ from the Materials Project"]}}, "ground_state": {"method": "r²SCAN", "program": "our DFT code", "energy_above_hull_meV_per_atom": 37, "magnetic_order": "none"}, "notes_on_the_results": {"notes": ["Aligned by the mean electrostatic potential, HSE06's valence-band top lies 0.59 eV below r²SCAN's, and its conduction-band bottom 0.39 eV above r²SCAN's, whose gap is 4.63 eV with the supercell's settings. Unless it is said below, a deep level stays put while those edges move, so its depth changes by that edge's shift.", "At a charge of +1, it has 6 O at 1.92 to 2.02 Å, where Mg had 6 O at 2.09 to 2.19 Å. At a charge of −1, it has 6 O at 1.74 to 2.20 Å, where Mg had 6 O at 2.09 to 2.19 Å, and one O atom has moved 1.0 Å off its site.", "The following capture's numbers are only for information, and aren't settled, since the energy of one of its two charges isn't. At a charge of −1 the defect can capture a hole from the valence-band top, which frees 3.53 eV. The atoms then move, by 2.7 amu^½ Å in mass-weighted distance, and give 1.16 eV to phonons, so the emission peaks at 2.37 eV. Of that relaxation, 0.30 eV is the correction for the cell's size, mostly for the ions' polarisation beyond it. The motion and its forces are only those within the cell. By the forces that set off that motion, the phonons' mean energy is 56 meV, and so the Huang–Rhys factor is 21. That makes the band 0.60 eV wide at half its height in the cold, and 0.67 eV at 300 K. The two states' parabolas cross 1.2 eV up, which is the classical barrier to capture without light. Any error in HSE06's gap passes into these energies. This capture is at the level (0/−1), 3.53 eV above the valence-band top and 2.09 eV below the conduction-band bottom. That isn't among the levels above, since the state at a charge of 0 misses being stable by 0.13 eV where it comes nearest. In that state, with one unpaired electron and 73% of the atoms' spin on one Se and one O, it has 6 O at 1.78 to 2.13 Å, where Mg had 6 O at 2.09 to 2.19 Å.", "At a charge of −1, but for the move of the conduction-band bottom to HSE06's, electrons are bound hardly more deeply than in the perfect crystal, if at all, and may lie on the host. So that charge isn't counted. Whether a charge more negative than +1 is stable isn't known, since that turns on an energy that this method can't give.", "These numbers aren't settled, and are only for information. With the Fermi level at the valence-band top, the formation energy came out at 3.10 eV at a charge of 0 and 6.62 eV at −1. Counted from the valence-band top, the runs put the level (+1/−1) at 3.65 eV.", "O₂ is taken as no richer than at 1000 K and 1 bar, and all else is at 0 K. With the Fermi level less than 0.68 eV above the valence-band top its energy is below zero, so it would form until it had pushed the Fermi level back.", "Only the nearest neighbours are listed, so longer bonds may be left out. HSE06 often makes so wide a gap too narrow, by a few tenths of an eV or, in the widest, by over 2 eV, so levels may lie further from one edge or both than is given, and one just inside the true gap may be missed. The edges' error also passes into the formation energies of charged states, and of those with a shallow or localised carrier.", "The remaining notes are on the crystal's structure and ground state.", "The crystal lies 37 meV per atom above another structure of this formula, one built by analogy with a form of NiSeO₃, in space group C2/c."], "on_the_method": {"known_error": "Twenty donors' levels were 0.15 eV from measured ones on average, but the seven deeper than 0.1 eV were 0.4 off and the worst 1.4; formation energies were 0.5 eV off for Schottky and Frenkel pairs, nearly all in halides, and a like calculation of neutral oxygen vacancies was 0.8 eV off."}}, "run_times": {"this_property": ["Our DFT code, r²SCAN single point (20 atoms, 54 k-points): 10 s on 4 vCPUs (AMD EPYC).", "Our DFT code, HSE06 single point with band energies (20 atoms, 24 k-points, bands at 2 k-points): 53 s on 16 vCPUs (AMD EPYC).", "Our DFT code, r²SCAN single point with band energies (20 atoms, 96 k-points, bands at 4 k-points): 14 s on 4 vCPUs (AMD EPYC).", "Our DFT code, r²SCAN DFPT Γ-point phonons, permittivity and Born charges with their ground state (20 atoms, 54 k-points, further k-points of its own for the field's response): 34 s on 16 vCPUs (AMD EPYC).", "pydefect, finite-size charge corrections, 12 runs: 2 to 3 s each on 4 vCPUs (AMD EPYC), summing to 26 s.", "Its runs, timed or not, include those on the perfect crystal, and any on an element, but not those behind its hull of competing phases."]}}